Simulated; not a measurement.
{"material": "amorphous SiO₂/largely crystalline HfO₂ with an oxide layer of 75% Mo and 25% Sc", "family": "dipole layers between amorphous silica and largely crystalline hafnia", "design": {"dopant": "Sc", "codopant": "Mo", "share": 75}, "added_cations_1e14_per_cm2": {"Mo": 5.44, "Sc": 1.81}, "method": "Learned potentials made this structure. NEP89 quenched the two films, and PET-MAD relaxed them, and then, with every mass set to 25 u, melted the middle of the stack at 5000 K, held it at 3200 K for 4.5 ps, cooled it to 1400 K in 9 ps and then to 100 K, and relaxed it. r²SCAN at 500 eV (PAW, Γ point, dipole correction) then relaxed it for up to 12 steps, towards 0.12 eV/Å. Atoms tagged 0 stayed where the potentials put them, and those tagged 2 moved as one body. The undoped stacks' and crystalline oxides' values were calculated beforehand in the DFT code, with the same PAW files. A threshold shift is the vacuum step of a blank, which is the same stack with a layer of HfO₂, less this stack's.", "check_against_measurements": "This method missed its check: for six elements, differences between mean shifts were 0.32 V off, where 0.25 was allowed and predicting no change gives 0.44. That supports a large change's direction, and not its size. The other quantities are unchecked. No measured shift was compared for Mo. Measured with Sc alone, in other stacks: −0.05 V for a whole film of its oxide, with fixed charge taken out (Adachi et al., ECS Transactions 11(4), 157, 2007).", "limits": "There is no silicon channel, gate metal or fixed charge, and the layer was put at the interface by hand. The potentials have no explicit long-range electrostatics. PET-MAD's energies favour large dipoles more than r²SCAN's do, so it probably exaggerates differences between layers. The slab's free faces can set its gap. The melt's height is fixed by an assumed volume for each oxide, which the added thickness mostly repeats.", "note": "This is one small glass. Its step scatters from glass to glass by 0.6 to 1.2 V, depending on the layer, so only the mean of many is a prediction. A state's shares are as the DFT code divides it among the atoms, and another division would give other shares.", "zero_of_the_shifts": "The blank only adds HfO₂ to HfO₂, which should shift nothing, yet its vacuum step lies 0.26 ± 0.05 V from that of the stack with no layer, for an unknown cause. So the zero of these shifts is unsure by about that much, and those from the blank were mostly more negative than the measured ones. This layer's mean shift is negative from the blank and positive from the stack with no layer, so the calculation doesn't show which way it moves a threshold.", "threshold_shift_of_all_cells_V": {"mean": -0.142, "standard_error": 0.07, "cells": 127, "mean_from_the_stack_with_no_layer": 0.121}, "r2SCAN": {"vacuum_step_hafnia_less_silica_eV": -1.665, "slab_gap_eV": 1.833, "highest_filled_state_shares": {"O": 0.95, "Si": 0.0, "Hf": 0.05, "Sc": 0.0, "Mo": 0.0}, "lowest_empty_state_shares": {"O": 0.39, "Si": 0.0, "Hf": 0.02, "Sc": 0.0, "Mo": 0.59}, "threshold_shift_V": 0.121, "largest_force_left_eV_per_angstrom": 0.088, "dopants": {"Mo": {"effective_coordination_number": 4.44, "oxygen_bond_angstrom": 1.823, "share_of_its_oxygens_on_Si": 0.12, "share_of_its_oxygens_on_Hf": 0.68}, "Sc": {"effective_coordination_number": 4.15, "oxygen_bond_angstrom": 2.032, "share_of_its_oxygens_on_Si": 0.5, "share_of_its_oxygens_on_Hf": 0.5}}, "Si_O_Si_bridges": 44, "oxygens_on_one_Si": 8, "O_O_bonds": 0}, "structure_from_the_learned_potentials": {"cell_angstrom": [10.5, 10.5, 30.0], "elements": "O Si Si Si O O O Si O O O O O O O Si O O Si Si O O Si O O Si O O Si O Si O Si O Si O O O Si O O O O O Si Si O O O Si O O O O Si O O Si O O O O O Si O Si O Si Si Si O O O O O Hf O Hf O O Hf Hf Hf Hf Hf O O O Hf O O O O Hf O Hf O O O O O O O O O O O O O Hf O Hf Hf O Hf Hf O O O O Hf Hf O O O Hf O O Hf O Hf Hf Hf O O O Hf O O O O Hf O O O O O O Sc O O O Mo O O Mo O O O O O Sc Mo Mo O O O O O Mo O Mo O", "tags": "11101010011010101100010010001110100001111110111101101010100001010011101011112111111121212122222122121222122212212221111121112221112222112212212111111111111111111111111111111", "positions_angstrom": [[0.75, 8.174, 13.049], [7.158, 8.786, 10.292], [1.494, 7.547, 11.742], [6.634, 8.382, 7.323], [5.139, 2.222, 12.969], [3.826, 2.789, 8.638], [7.84, 10.087, 10.958], [9.465, 2.589, 8.091], [0.504, 2.255, 7.627], [8.81, 7.014, 13.466], [0.518, 7.935, 10.501], [0.215, 10.23, 7.585], [4.74, 8.264, 13.374], [9.564, 5.928, 5.904], [5.716, 8.528, 11.036], [0.152, 10.073, 5.949], [0.473, 3.331, 11.484], [6.577, 3.187, 10.94], [8.408, 1.641, 5.654], [4.251, 2.934, 7.099], [5.741, 6.997, 7.325], [4.122, 10.477, 11.97], [5.97, 5.375, 7.246], [7.142, 5.053, 6.182], [6.677, 5.787, 11.276], [5.689, 0.572, 5.916], [8.088, 7.968, 6.78], [10.138, 7.206, 8.214], [0.049, 1.941, 10.714], [2.569, 4.259, 14.542], [6.114, 4.645, 10.308], [8.391, 1.663, 7.289], [3.402, 3.571, 9.975], [6.766, 9.087, 8.766], [2.854, 0.858, 5.962], [1.548, 0.157, 5.29], [4.211, 0.313, 5.246], [1.158, 1.098, 9.822], [9.825, 7.09, 9.789], [7.147, 3.966, 13.434], [4.479, 4.69, 10.383], [8.939, 9.64, 13.313], [1.992, 4.354, 9.754], [4.683, 4.481, 6.799], [9.746, 8.272, 13.691], [4.385, 8.871, 11.927], [4.787, 1.06, 18.046], [9.362, 2.346, 9.677], [3.076, 2.492, 6.037], [6.642, 2.739, 12.532], [10.051, 5.524, 10.225], [6.43, 4.784, 8.682], [8.354, 7.651, 10.221], [9.149, 4.119, 7.695], [4.746, 7.563, 14.815], [2.651, 0.53, 7.572], [2.981, 8.153, 11.49], [9.586, 7.378, 6.681], [9.504, 0.503, 5.256], [8.792, 3.213, 5.256], [6.974, 1.133, 5.066], [3.314, 2.408, 11.089], [6.045, 9.573, 6.411], [3.824, 1.532, 12.336], [5.433, 1.809, 6.953], [8.686, 4.574, 6.201], [10.0, 0.929, 11.822], [8.572, 0.279, 12.221], [0.869, 4.794, 10.848], [1.196, 0.878, 8.206], [7.609, 1.445, 12.758], [10.424, 8.464, 5.784], [4.826, 2.646, 21.268], [0.581, 0.639, 15.022], [1.37, 2.712, 21.244], [6.569, 2.105, 17.259], [10.143, 1.307, 23.119], [3.058, 4.284, 20.863], [1.204, 5.255, 20.966], [8.431, 2.781, 21.29], [6.815, 9.14, 20.762], [10.107, 3.956, 20.783], [1.217, 6.744, 19.434], [8.431, 6.309, 18.881], [6.643, 5.086, 24.508], [0.058, 2.845, 19.022], [4.895, 9.038, 24.872], [2.936, 0.498, 20.156], [4.895, 7.67, 23.402], [4.533, 8.572, 19.029], [3.139, 3.836, 22.922], [6.643, 6.554, 23.113], [10.147, 3.835, 22.925], [10.143, 5.085, 24.51], [3.141, 1.306, 23.116], [9.907, 9.108, 20.848], [4.89, 3.789, 24.872], [1.396, 9.035, 24.874], [8.438, 5.191, 20.589], [10.142, 6.554, 23.117], [0.46, 0.341, 20.314], [1.395, 3.788, 24.884], [1.392, 0.978, 24.934], [8.393, 0.981, 24.933], [5.223, 0.054, 20.714], [8.39, 6.233, 24.931], [6.65, 3.834, 22.924], [4.894, 0.979, 24.926], [6.598, 5.146, 18.87], [4.894, 2.42, 23.401], [6.651, 9.083, 22.919], [3.244, 9.006, 20.628], [1.392, 7.67, 23.399], [1.392, 6.231, 24.932], [8.394, 7.672, 23.4], [9.891, 3.911, 17.161], [7.001, 10.093, 18.652], [1.837, 6.822, 17.345], [2.531, 1.634, 13.368], [4.723, 6.407, 17.522], [10.143, 10.332, 24.505], [5.171, 6.538, 19.542], [2.113, 8.594, 18.978], [5.036, 5.059, 20.964], [3.145, 6.555, 23.117], [6.646, 10.335, 24.504], [10.145, 9.084, 22.918], [1.407, 8.018, 21.23], [6.769, 3.908, 20.726], [6.941, 7.594, 19.463], [1.392, 2.422, 23.408], [8.395, 2.424, 23.406], [3.142, 10.331, 24.504], [8.398, 3.789, 24.883], [8.396, 7.88, 21.406], [9.885, 7.803, 19.255], [3.142, 5.084, 24.508], [6.647, 1.306, 23.114], [10.292, 5.275, 18.793], [4.895, 6.232, 24.934], [8.397, 9.038, 24.875], [3.519, 8.1, 17.389], [3.142, 9.083, 22.917], [4.889, 7.868, 21.301], [5.835, 3.606, 16.381], [0.362, 5.863, 15.23], [3.271, 6.836, 15.158], [3.136, 6.024, 19.673], [7.189, 5.893, 13.155], [8.378, 10.316, 20.752], [9.537, 10.085, 17.4], [7.612, 7.948, 16.872], [0.545, 9.927, 16.2], [6.295, 2.48, 19.298], [4.849, 8.672, 15.975], [1.357, 1.545, 19.422], [7.015, 0.374, 16.072], [2.188, 9.366, 16.29], [1.281, 0.83, 17.831], [3.076, 2.787, 19.36], [1.629, 4.325, 17.023], [6.314, 5.443, 16.656], [1.893, 2.607, 14.831], [4.612, 1.468, 19.758], [0.199, 3.054, 15.381], [2.821, 2.024, 16.091], [5.922, 6.421, 14.795], [8.441, 5.348, 17.027], [10.168, 8.596, 15.302], [1.908, 5.642, 15.872], [1.528, 5.903, 11.857], [7.753, 9.656, 17.159], [8.462, 2.593, 17.332]]}, "structure_after_r2SCAN": {"cell_angstrom": [10.5, 10.5, 30.0], "elements": "O Si Si Si O O O Si O O O O O O O Si O O Si Si O O Si O O Si O O Si O Si O Si O Si O O O Si O O O O O Si Si O O O Si O O O O Si O O Si O O O O O Si O Si O Si Si Si O O O O O Hf O Hf O O Hf Hf Hf Hf Hf O O O Hf O O O O Hf O Hf O O O O O O O O O O O O O Hf O Hf Hf O Hf Hf O O O O Hf Hf O O O Hf O O Hf O Hf Hf Hf O O O Hf O O O O Hf O O O O O O Sc O O O Mo O O Mo O O O O O Sc Mo Mo O O O O O Mo O Mo O", "tags": "11101010011010101100010010001110100001111110111101101010100001010011101011112111111121212122222122121222122212212221111121112221112222112212212111111111111111111111111111111", "positions_angstrom": [[0.867, 8.153, 13.108], [7.207, 8.72, 10.265], [1.555, 7.491, 11.786], [6.634, 8.382, 7.323], [5.224, 2.145, 12.935], [3.826, 2.789, 8.638], [7.9, 10.001, 10.944], [9.465, 2.589, 8.091], [0.504, 2.255, 7.627], [8.979, 6.908, 13.386], [0.571, 7.882, 10.546], [0.215, 10.23, 7.585], [4.942, 8.091, 13.372], [9.564, 5.928, 5.904], [5.784, 8.414, 11.016], [0.152, 10.073, 5.949], [0.475, 3.292, 11.506], [6.661, 3.096, 10.904], [8.408, 1.641, 5.654], [4.251, 2.934, 7.099], [5.741, 6.997, 7.325], [4.245, 10.346, 12.02], [5.97, 5.375, 7.246], [7.142, 5.053, 6.182], [6.76, 5.693, 11.243], [5.689, 0.572, 5.916], [8.088, 7.968, 6.78], [10.138, 7.206, 8.214], [0.058, 1.916, 10.712], [2.859, 3.937, 14.386], [6.162, 4.555, 10.296], [8.391, 1.663, 7.289], [3.445, 3.486, 10.022], [6.766, 9.087, 8.766], [2.854, 0.858, 5.962], [1.548, 0.157, 5.29], [4.211, 0.313, 5.246], [1.174, 1.094, 9.818], [9.88, 7.055, 9.792], [7.302, 3.822, 13.398], [4.538, 4.575, 10.466], [9.031, 9.545, 13.287], [2.049, 4.297, 9.831], [4.683, 4.481, 6.799], [9.839, 8.198, 13.698], [4.496, 8.74, 11.954], [5.148, 0.418, 17.947], [9.372, 2.334, 9.679], [3.076, 2.492, 6.037], [6.731, 2.627, 12.489], [10.114, 5.489, 10.226], [6.43, 4.784, 8.682], [8.395, 7.585, 10.197], [9.149, 4.119, 7.695], [5.042, 7.276, 14.746], [2.651, 0.53, 7.572], [3.07, 8.041, 11.561], [9.586, 7.378, 6.681], [9.504, 0.503, 5.256], [8.792, 3.213, 5.256], [6.974, 1.133, 5.066], [3.38, 2.263, 11.078], [6.045, 9.573, 6.411], [3.925, 1.411, 12.327], [5.433, 1.809, 6.953], [8.686, 4.574, 6.201], [10.042, 0.867, 11.799], [8.641, 0.178, 12.205], [0.905, 4.748, 10.888], [1.196, 0.878, 8.206], [7.651, 1.313, 12.755], [10.424, 8.464, 5.784], [5.169, 2.042, 21.164], [0.973, 0.227, 15.132], [1.721, 2.084, 21.145], [6.928, 1.421, 17.148], [10.479, 0.716, 23.023], [3.423, 3.677, 20.768], [1.536, 4.62, 20.868], [8.762, 2.187, 21.182], [7.147, 8.524, 20.673], [10.409, 3.373, 20.671], [1.539, 6.095, 19.338], [8.745, 5.728, 18.688], [6.979, 4.495, 24.411], [0.434, 2.228, 18.939], [5.23, 8.447, 24.776], [3.285, -0.125, 20.071], [5.231, 7.079, 23.305], [4.848, 7.952, 18.944], [3.475, 3.244, 22.825], [6.979, 5.963, 23.017], [10.482, 3.244, 22.828], [10.479, 4.493, 24.414], [3.477, 0.715, 23.02], [10.239, 8.487, 20.742], [5.226, 3.198, 24.776], [1.732, 8.444, 24.777], [8.752, 4.587, 20.448], [10.478, 5.963, 23.021], [0.81, -0.246, 20.321], [1.731, 3.197, 24.788], [1.728, 0.386, 24.838], [8.729, 0.39, 24.837], [5.573, -0.537, 20.604], [8.725, 5.642, 24.835], [6.986, 3.242, 22.828], [5.23, 0.388, 24.83], [6.914, 4.552, 18.7], [5.23, 1.829, 23.304], [6.986, 8.492, 22.822], [3.565, 8.386, 20.543], [1.728, 7.078, 23.302], [1.728, 5.64, 24.835], [8.73, 7.08, 23.303], [10.157, 3.273, 17.067], [7.338, 9.395, 18.523], [2.174, 6.126, 17.273], [2.662, 1.474, 13.386], [5.036, 5.829, 17.382], [10.479, 9.74, 24.408], [5.498, 5.928, 19.41], [2.424, 7.965, 18.886], [5.39, 4.462, 20.859], [3.481, 5.964, 23.021], [6.981, 9.744, 24.407], [10.481, 8.493, 22.821], [1.739, 7.398, 21.138], [7.11, 3.32, 20.61], [7.266, 6.943, 19.442], [1.728, 1.831, 23.312], [8.731, 1.833, 23.31], [3.478, 9.74, 24.407], [8.734, 3.198, 24.786], [8.741, 7.286, 21.317], [10.222, 7.148, 19.184], [3.478, 4.493, 24.412], [6.983, 0.715, 23.017], [10.593, 4.645, 18.686], [5.231, 5.64, 24.838], [8.732, 8.447, 24.778], [3.812, 7.506, 17.311], [3.478, 8.492, 22.82], [5.212, 7.266, 21.206], [6.228, 2.951, 16.29], [0.748, 5.76, 14.903], [3.584, 6.49, 15.054], [3.469, 5.379, 19.58], [7.418, 5.731, 13.055], [8.714, 9.694, 20.6], [9.908, 9.491, 17.628], [8.042, 7.201, 16.978], [0.83, 9.504, 16.286], [6.608, 1.884, 19.181], [5.136, 8.276, 16.0], [1.706, 0.945, 19.425], [7.492, -0.329, 16.003], [2.326, 8.646, 16.194], [1.626, 0.182, 17.812], [3.428, 2.16, 19.27], [1.741, 3.777, 16.598], [6.613, 4.833, 16.476], [2.06, 2.325, 14.925], [4.963, 0.867, 19.65], [0.256, 2.548, 15.196], [3.024, 1.619, 16.105], [6.198, 6.132, 14.711], [8.75, 4.68, 16.861], [10.065, 8.436, 15.354], [2.197, 5.287, 15.59], [1.551, 5.849, 11.913], [8.211, 8.957, 17.103], [8.808, 1.885, 17.322]]}, "run_times": ["melt and quench of 2 cells with the learned potential PET-MAD, 64 runs (173 atoms): 3,276 to 6,754 s each on 4 vCPUs (AMD EPYC).", "r²SCAN relaxation, 128 runs (173 atoms): 110 to 1,056 s each on 16 vCPUs (AMD EPYC, Intel Xeon).", "HSE06 single point, 4 runs (173 atoms): 512 to 878 s each on 16 vCPUs (AMD EPYC, Intel Xeon)."]}